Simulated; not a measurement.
{"fragment": "BO", "formula": "BO", "face": "W(110)", "about": "Part of a network of reactions for the thermal atomic layer deposition of W on itself. The slab was cut from the crystal at rev-vdW-DF2's lattice (a = 3.172 Å), and is 6.7 Å thick, with its lowest 50% of atoms held. In rev-vdW-DF2's tests of this slab with Cl, CO and an adatom, a finer k-mesh than the energies' moved an energy of adsorption by up to 0.04 eV (2.1%), a wider cell (where the site was the same) by 0.010 eV (0.5%), and more held layers by 0.02 eV (0.8%), where the percentages are of those energies' mean size.", "method": "Plane-wave PAW DFT. rev-vdW-DF2 made the structures and vibrations, from starts that learned potentials proposed, and r²SCAN+rVV10, optB88-vdW and RPBE are single points on those structures. optB88-vdW is close kin to rev-vdW-DF2, so their agreement shows little, and RPBE has no dispersion, so it binds large fragments too weakly. A star marks what is adsorbed. Each fragment is alone in its cell on a clean face, where a film that grows is crowded and rough. Energies are electronic, with no zero-point energy unless they say so. The slab is W64, with its lowest 32 atoms held, in a cell of 1.14 nm² by 22.5 Å, with a dipole correction. Its k-mesh is 3×3 for structures and 3×3 for energies, which are extrapolated from a Gaussian smearing of 0.2 eV. Each energy had a search for lower electronic states. rev-vdW-DF2's also tested for a magnet, and the other methods have spin only where it found one. Free molecules and solids were relaxed in rev-vdW-DF2 too, in cells and meshes of their own, and each method has one cutoff for them and the slab. Atoms count as bonded within 1.22 times the sum of their covalent radii plus 0.1 Å, and hollows of different stacking aren't told apart. Wavenumbers are with the slab held still, so by the reduced mass the stretch of a bond to one of its atoms is too low, by up to about half where that atom is much the lighter.", "search": "The learned potential PET-MAD relaxed 40 starts, which were made by docking it at random sites. It then tried 16 changes to the lowest. Another learned potential relaxed 48 more starts. DFT relaxed 4 of the proposed structures.", "known_errors": ["Against 9 binding energies of H, O and small molecules on Ru, Rh and Ir, derived from measurements, the mean absolute error was 0.33 eV (29% of the mean size) in rev-vdW-DF2, 0.49 (43%) in r²SCAN+rVV10, 0.33 (29%) in optB88-vdW and 0.29 (25%) in RPBE. In rev-vdW-DF2, all of them were too strong. RPBE's error is mostly that of NH₃ and two alkanes, which it binds too weakly or not at all. In rev-vdW-DF2, 7 differences between them of over 0.2 eV (0.61 on average) were 25% off, and 100% had the right sign. So rev-vdW-DF2 missed our pass mark (0.2 eV and 25%, with differences under 50% off and 85% right in sign). Trends between faces are barely tested. No measured case had a halogen, a precursor or a large ligand, or was on Mo or a compound.", "No measured case had B, Si, P, a bare cluster or a C–C scission, and the error in an energy of formation grows with each atom.", "A random 75 early fragments were searched again, about three times as hard and from another seed. In rev-vdW-DF2 that found a state over 0.1 eV lower (3% of a mean formation energy) in 6 of them, by at most 0.8 eV. The larger ones among them had had about 50 to 65 starts on PET-MAD, where later ones have 112."], "formation_energy_eV": {"reaction": "BH3(g) + H2O(g) → BO* + 2.5 H2(g)", "rev-vdW-DF2": -2.64, "r²SCAN+rVV10": -2.82, "optB88-vdW": -2.58, "RPBE": -2.08, "range": "0.74 eV, 29% of their mean size (0.24 eV without RPBE)", "signs": "agree"}, "in_rev-vdW-DF2": {"bonded": "B to 3 W; O to 2 W", "bonds_to_the_slab_Å": {"B1–W(s)": [2.11, 2.36, 2.44], "O2–W(s)": [2.24, 2.3]}, "own_bonds_Å": {"B1–O2": 1.34}, "bader_charge_e": -0.96, "bader_charges_e": {"B1": 0.45, "O2": -1.41}, "work_function_eV": {"clean": 5.02, "with_it": 5.11}, "d_band_centre_of_the_bonded_atoms_when_clean_eV": 0.0, "largest_move_of_a_slab_atom_Å": 0.1, "wavenumbers_cm-1": "185 262 275 385 507 1263", "poses_and_their_eV_above_it_on_the_structures_mesh": [["B to 3 W; O to 2 W", 0.0], ["B to 4 W; O to 1 W", 0.03], ["B to 3 W; O to 3 W", 0.06]], "structure_Å": "B1 0.00 0.00 1.47; O2 -1.22 -0.42 1.84; W(s) -0.82 -1.67 0.02; W(s) -1.76 0.97 0.09; W(s) 1.07 1.05 -0.01"}, "run_times": ["a search for a fragment's poses with the learned potential PET-MAD (66 atoms): 80 s on 16 vCPUs (AMD EPYC).", "relaxations with a learned potential, and not DFT (66 atoms): 9 s on one shared H100.", "rev-vdW-DF2 relaxation of a slab, 5 runs (64 to 66 atoms): 78 to 436 s each on 16 vCPUs (AMD EPYC, Intel Xeon).", "rev-vdW-DF2 single point on a slab, with a search for lower electronic states, 4 runs (64 to 66 atoms): 35 to 520 s each on 16 vCPUs (AMD EPYC, Intel Xeon).", "r²SCAN+rVV10 single point on a slab, with a search for lower electronic states, 2 runs (64 to 66 atoms): 186 to 196 s each on 16 vCPUs (AMD EPYC, Intel Xeon).", "optB88-vdW single point on a slab, with a search for lower electronic states, 2 runs (64 to 66 atoms): 75 to 166 s each on 16 vCPUs (AMD EPYC, Intel Xeon).", "RPBE single point on a slab, with a search for lower electronic states, 2 runs (64 to 66 atoms): 36 to 81 s each on 16 vCPUs (AMD EPYC, Intel Xeon).", "rev-vdW-DF2 force constants of an adsorbate by finite differences in the DFT code (66 atoms): 490 s on 16 vCPUs (Intel Xeon)."]}